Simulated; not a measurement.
{"formula": "CaAsP", "space_group": "Pm", "property": "band gap", "method": {"name": "HSE06, without phonons or spin–orbit coupling, but for the values that name the coupling", "program": "our DFT code", "known_error": "In our tests on 27 semiconductors to which it gave under 1 eV, HSE06 missed the measured gap by 0.2 eV on average."}, "notes": ["The change that spin–orbit coupling makes to the gap is from HSE06 made self-consistent with it.", "Coordinates of k are in the reciprocal axes of the conventional cell."], "caution": "Some of these results are doubtful; see the notes after them.", "structure": {"cell": {"a": 4.365, "b": 3.616, "c": 8.351, "beta": 97.73}, "sites": [["Ca", "1a", 0, 0, 0], ["Ca", "1b", 0.2301, 0.5, 0.4541], ["As", "1a", 0.4483, 0, 0.7438], ["As", "1a", 0.6808, 0, 0.3155], ["P", "1b", 0.5426, 0.5, 0.1294], ["P", "1b", 0.7865, 0.5, 0.7059]], "relaxed_in": "r²SCAN", "starting_structure": "a calculated one from the Alexandria database"}, "values": {"band_gap_eV": 0.1, "gap_type": "indirect", "valence_top_at": "zone-boundary point k = (0.5, 0, 0)", "conduction_bottom_at": "Γ", "least_direct_gap_eV": 0.27, "least_direct_gap_at": "zone-boundary point k = (0.5, 0, 0)", "band_gap_with_spin_orbit_eV": 0.1, "least_direct_gap_with_spin_orbit_eV": 0.27}, "ground_state": {"method": "r²SCAN", "program": "our DFT code", "energy_above_hull_meV_per_atom": 83, "band_gap_eV": 0.0, "magnetic_order": "none"}, "repeats": [{"of": "relaxation and ground state", "report": ["VASP relaxed CaAsP again in r²SCAN, from our DFT code's structure but with its own starting spins, with VASP's own PAW files and energies of the elements. Our DFT code's values are in brackets.", "It has space group Pm, with a = 4.366 Å (4.365 Å), b = 3.619 Å (3.616 Å), c = 8.345 Å (8.351 Å), β = 97.82° (97.73°), and no atom shifted by more than 0.010 Å within the cell.", "Formation energy: −0.838 eV per atom (−0.837).", "Volume: 21.77 Å³ per atom (21.76).", "Gap in HSE06: 0.11 eV (0.10).", "Gap in r²SCAN: 0.00 eV (0.00).", "For the gap, VASP ran HSE06 on a coarse k-mesh. Its gap is corrected by the change in our DFT code's from that mesh to the ground state's, which is −0.06 eV."], "run_times": {"this_calculation": ["The learned potential PET-OMat, finite-difference Hessian to precondition DFT's relaxation (6 atoms): 10 s on 4 vCPUs (AMD EPYC).", "Our DFT code, HSE06 single point with band energies (6 atoms, 24 k-points, bands at 2 k-points): 10 s on 16 vCPUs (AMD EPYC)."]}}, {"of": "HSE06 with spin–orbit coupling", "report": ["VASP repeated HSE06 on the ground state's structure, at the same band edges and without spin–orbit coupling, and found a gap of 0.11 eV. It ran on a coarse k-mesh. Its gap is corrected by the change in our DFT code's from that mesh to a finer one, which is −0.06 eV and is included in that figure. This project runs VASP with the coupling only where r²SCAN's own gap stays wide with it. With the change that the coupling makes in our DFT code, the gap is 0.11 eV. It is 0.10 eV if the coupling has inverted the bands.", "Only the gap without spin–orbit coupling was repeated, so the change that the coupling makes, which was taken from our DFT code, is unchecked."], "run_times": {"this_calculation": ["Our DFT code, HSE06 single point with band energies (6 atoms, 24 k-points, bands at 2 k-points): 10 s on 16 vCPUs (AMD EPYC)."]}}], "notes_on_the_results": {"notes": ["In so narrow a gap the coupling may have inverted the bands, which this calculation doesn't check.", "The remaining notes are on the crystal's structure and ground state.", "The ground state's bands, in r²SCAN, touch or overlap only slightly, and that functional can close a real gap."]}, "run_times": {"this_property": ["Our DFT code, HSE06 single point with band energies, 6 runs (6 atoms): from 17 s (108 k-points, bands at 11 k-points) to 24 s (128 k-points, bands at 8 k-points) on 16 vCPUs (AMD EPYC), summing to 2.1 min.", "Our DFT code, r²SCAN+SOC single point with band energies (6 atoms, 105 k-points, with a search for the band edges over many further k-points): 10 s on 16 vCPUs (AMD EPYC).", "Our DFT code, HSE06+SOC single point with band energies, 3 runs (6 atoms, 108 k-points): from 2.1 min (bands at 2 k-points) to 2.7 min (bands at 5 k-points) on 16 vCPUs (AMD EPYC), summing to 7.1 min.", "Together these used 2.5 vCPU-hours."]}}